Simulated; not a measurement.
{"formula": "AgCuAl2O4", "space_group": "P-6m2", "property": "point defect", "of": {"defect": "O vacancy", "site": ["O", "2g", 0, 0, 0.1794]}, "method": {"name": "HSE06 supercell at one k-point, with the atoms held where r²SCAN left them after a search in PBEsol, and corrected for its size", "program": "VASP 6.6.1, with our DFT code for the band gap and the permittivities, and pydefect 0.10.1 for the correction", "known_error": "Seven anion vacancies' levels were 0.5 eV from measured ones on average."}, "notes": ["The remaining notes are on the crystal's structure and ground state.", "r²SCAN binds monovalent Cu in oxides too weakly against divalent Cu and the metal, by about 0.1 eV for each Cu atom in our test against measurement. So it makes Cu₂O unstable against CuO and Cu, though the real one is stable.", "r²SCAN puts Cu's and Ag's filled d levels too high, so such a compound's gap is typically 0.8 to 1.5 eV too narrow, and can close."], "caution": "Some of these results are doubtful; see the notes after them.", "values": {"host_band_gap_eV": 2.34, "stable_charges": [2, 1, 0], "further_charges_may_be_stable": true, "transition_levels": [{"charges": "+2/+1", "above_valence_band_eV": 0.12, "below_conduction_band_eV": 2.22}, {"charges": "+1/0", "above_valence_band_eV": 0.62, "below_conduction_band_eV": 1.72}]}, "structure": {"cell": {"a": 2.864, "c": 11.775}, "sites": [["Ag", "1a", 0, 0, 0], ["Cu", "1d", "1/3", "2/3", 0.5], ["Al", "2i", "2/3", "1/3", 0.2606], ["O", "2g", 0, 0, 0.1794], ["O", "2h", "1/3", "2/3", 0.3421]], "relaxed_in": "r²SCAN", "starting_structure": "a calculated one from the Open Quantum Materials Database"}, "ground_state": {"method": "r²SCAN", "program": "our DFT code", "energy_above_hull_meV_per_atom": 27, "magnetic_order": "none"}, "notes_on_the_results": {"notes": ["Charges from +2 to 0 were calculated, in a supercell of 96 atoms whose images lie 9.9 Å apart. There, at one mean-value k-point, away from Γ, VASP relaxed eight defect structures with PBEsol, and then, with r²SCAN, the best at each charge that the defect held. A relaxation stops, often at its first step in the second functional, once it is predicted to gain under 4 meV more in the first or 8 meV in the second, and that gain is counted. One that runs out of steps may have up to 50 meV left. The size correction (after Kumagai and Oba) uses a static permittivity of 7.4 to 10.7 by axis. Of two sites it is on the one that is lowest at a charge of +2, by 0.22 eV in PBEsol. Its other charges were started only there, and on another site its levels may differ.", "VASP then ran HSE06 on three of the defect's structures and on the perfect cell, with the atoms held. Those are the states that were stable in r²SCAN or might become so, and the hybrid hasn't tested any other charge. The valence-band top is the perfect cell's highest level, moved by r²SCAN's step from its k-point to the true top, and the gap of 2.3 eV is HSE06's by our DFT code.", "As the Fermi level rises through the gap, the defect's charge goes from +2 to +1, then 0. (+2/+1) lies 0.12 eV above the valence-band top and 2.22 eV below the conduction-band bottom. (+1/0) lies 0.62 eV above the valence-band top and 1.72 eV below the conduction-band bottom. No negative state was found to be stable in the gap.", "Counting from the valence-band top, the study from r²SCAN's energies, in the same gap, has (+2/+1) at 0.28 eV; (+1/0) at 0.74 eV.", "At a charge of +2, its 3 nearest Al (at first 1.91 Å away) move about 0.25 Å outwards, and its nearest Ag (at first 2.11 Å away) moves about 0.05 Å inwards. At a charge of +1, with one unpaired electron, its 3 nearest Al (at first 1.91 Å away) move about 0.15 Å outwards, and its nearest Ag (at first 2.11 Å away) moves about 0.2 Å inwards. At a charge of 0, its 3 nearest Al (at first 1.91 Å away) move about 0.1 Å outwards, and its nearest Ag (at first 2.11 Å away) moves about 0.65 Å inwards.", "No run was made at a negative charge, since the search stops where PBEsol shows no level of the defect's own for more electrons, so such a state isn't ruled out. That near the valence-band top, and at so high a charge, (+2/+1) may not lie in the gap at all, given the error of the correction for the cell's size."]}, "run_times": {"this_property": ["Our DFT code, r²SCAN single point (8 atoms, 128 k-points): 7 s on 4 vCPUs (AMD EPYC).", "Our DFT code, HSE06 single point with band energies (8 atoms, 300 k-points, bands at 4 k-points): 55 s on 16 vCPUs (AMD EPYC).", "Our DFT code, r²SCAN single point with band energies (8 atoms, 300 k-points, bands at 4 k-points): 6 s on 4 vCPUs (AMD EPYC).", "Our DFT code, r²SCAN DFPT Γ-point phonons, permittivity and Born charges with their ground state (8 atoms, 300 k-points, further k-points of its own for the field's response): 18 s on 16 vCPUs (AMD EPYC).", "pydefect, finite-size charge corrections, 9 runs: 2 to 4 s each on 4 vCPUs (AMD EPYC), summing to 25 s.", "Its runs, timed or not, include those on the perfect crystal, and the semilocal search for the defect's structures."]}}